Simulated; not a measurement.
{"formula": "Ag2TiTeO6", "space_group": "R3", "property": "refractive index and optical absorption", "method": {"name": "r²SCAN by independent particles, moved to HSE06's gap, without excitons, local fields, phonons or spin–orbit coupling", "program": "dft", "known_error": "In our tests on 54 crystals with direct gaps over 1.2 eV, it missed the refractive index measured below the gap by 3% on average, while Abbe numbers were about a quarter too high, and absorption near the edge was often only half the measured."}, "notes": ["If p, d or f levels of Te form a band edge, spin–orbit coupling mixes them, which can brighten a weak or forbidden transition, though not one that parity forbids, and can shrink the spread between polarisations.", "The onsets share the error of HSE06's gap. In our tests on 25 oxides of early transition metals to which it gave 2 to 4 eV, HSE06 missed the measured gap, mostly an edge of absorption, by 0.4 eV on average, and was usually too wide.", "The remaining notes are on the crystal's structure and ground state.", "r²SCAN puts Cu's and Ag's filled d levels too high, so such a compound's gap is typically 0.8 to 1.5 eV too narrow, and can close."], "values": {"refractive_index_at_long_wavelengths": 2.16, "electronic_permittivity": 4.65, "refractive_index_at_589_nm": 2.26, "refractive_index_at_589_nm_by_polarisation": {"across c": 2.28, "along c": 2.22}, "birefringence_at_long_wavelengths": 0.045, "birefringence_at_589_nm": 0.055, "abbe_number": null, "onset_of_direct_absorption_at_1_per_μm_eV": 2.83, "onset_above_band_gap_eV": 0.38, "onset_of_direct_absorption_at_10_per_μm_eV": 3.65, "direct_absorption_at_589_nm_per_μm": 0, "efficiency_of_an_ideal_solar_cell_0.5_μm_thick_by_direct_absorption_percent": 8.1}, "structure": {"cell": {"a": 5.242, "c": 16.591}, "sites": [["Ag", "3a", 0, 0, 0], ["Ag", "3a", 0, 0, 0.2821], ["Ti", "3a", 0, 0, 0.4805], ["Te", "3a", 0, 0, 0.7997], ["O", "9b", 0.0032, 0.3928, 0.0721], ["O", "9b", 0.0587, 0.7119, 0.5368]], "relaxed_in": "r²SCAN", "starting_structure": "a calculated one, made by putting other elements into a structure from the Materials Project or the Crystallography Open Database and relaxing it with the learned potential PET-OMat"}, "ground_state": {"method": "r²SCAN", "program": "dft", "energy_above_hull_meV_per_atom": 0, "magnetic_order": "none"}, "notes_on_the_results": {"notes": ["Every transition is moved up by 1.15 eV, which makes the least direct gap 2.48 eV, as in HSE06. The band gap in HSE06 is 2.45 eV, and without phonons nothing is absorbed between the two.", "The transition across r²SCAN's least direct gap, at Γ, is weak: its Kane energy 2|p|²/m is 0.18 eV, as a mean over polarisations (0.27 across c and 0.00 along c). That is summed over the 2 transitions within about 0.03 eV of the lowest. The first transition at that point whose mean Kane energy is 1 eV or more lies 2.07 eV higher.", "Direct absorption that is under 1 per μm, but can still matter in a thick piece, begins at the least direct gap of 2.48 eV.", "Some polarisation reaches 1 per μm at 2.62 eV, and at 3.09 eV all of them do, a spread of 0.47 eV. By axis, it is first reached at 2.62 eV across c and 3.09 eV along c.", "Up to 9 eV, the mean ε₂, smoothed, has peaks of 3.9 at 4.6 eV, 3.9 at 6.8 eV and 3.5 at 8.0 eV.", "The mean index rises by 0.1074 from 656 to 486 nm, for an Abbe number of 11.7, which doesn't count, since the crystal absorbs at or near those wavelengths.", "Sunlight (AM1.5G) offers 6.8 mA/cm² above the band gap of 2.45 eV, of which a film 500 nm thick on a mirror, with no reflection at its front, absorbs 4.1. With only the radiative loss of a perfect absorber with that gap, a film's efficiency would be 8.1%."]}, "run_times": {"this_property": ["HSE06 single point with band energies (10 atoms, 100 k-points, bands at 1 k-point): 27 s on 16 vCPUs (AMD EPYC).", "r²SCAN single point with independent-particle optics, 2 runs (10 atoms, 162 k-points): 20 s (1 k-point for the optics, 19 empty bands) and 7.7 min (35 empty bands) on 4 vCPUs (Intel Xeon).", "Together these used 39 vCPU-minutes."]}}